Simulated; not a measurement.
{"series": "Loss of X from TiCp2X2 as a radical, in the gas", "what_changes": "the ligand X", "about": "These values are gathered from the members' own records, and the series may have further members that aren't given here. A pair of members is compared in the methods that have both. The methods disagree on it if two put it in opposite orders, each by more than any stated margin, and it's otherwise too close to tell if one is within that margin. Signs are counted likewise. A percentage is null where the mean size is within the margin. Agreement between methods doesn't show that they're right.", "quantities": [{"quantity": "the reaction's enthalpy at 298 K, in kJ/mol", "methods_and_checks": ["Single points, in Gaussian bases, on PBE0-D3(BJ) structures, with shared vibrational and spin–orbit terms. CCSD(T) is in a triple-zeta basis, with MP2's correction to quadruple zeta. A member may never have been made. The check that follows covers only the members that are marked as within it. On 30 measured transition metals' bond enthalpies (nearly all to F, Cl or methyl, and none of them to Zr or Hf), ωB97M-V is off by a mean of 18 kJ/mol (4.8%), and passes the marks that were set beforehand."], "members": [{"member": "TiCp2H2 (X = H)", "ωB97M-V": 213.9, "PBE0-D3(BJ)": 210.4, "r²SCAN-D4": 228.9, "ωB97M(2)": 232.7, "CCSD(T)": 238.7}, {"member": "TiCp2Me2 (X = Me)", "note": "It's within the check.", "ωB97M-V": 165.9, "PBE0-D3(BJ)": 165.6, "r²SCAN-D4": 171.1, "ωB97M(2)": 189.9, "CCSD(T)": 190.2}, {"member": "TiCp2Et2 (X = Et)", "note": "It's within the check. ωB97M-V's reaction energy is 31 kJ/mol below CCSD(T)'s 194 (both electronic), so the main value is unsure.", "ωB97M-V": 148.5, "PBE0-D3(BJ)": 146.3, "r²SCAN-D4": 152.1, "ωB97M(2)": 176.6, "CCSD(T)": 179.4}, {"member": "TiCp2F2 (X = F)", "note": "It's within the check.", "ωB97M-V": 439.7, "PBE0-D3(BJ)": 440.2, "r²SCAN-D4": 482.3, "ωB97M(2)": 462.8, "CCSD(T)": 464.2}, {"member": "TiCp2Cl2 (X = Cl)", "note": "It's within the check. ωB97M-V's reaction energy is 30 kJ/mol below CCSD(T)'s 327 (both electronic), so the main value is unsure.", "ωB97M-V": 287.8, "PBE0-D3(BJ)": 299.4, "r²SCAN-D4": 324.6, "ωB97M(2)": 324.0, "CCSD(T)": 318.1}, {"member": "TiCp2Br2 (X = Br)", "note": "It's within the check. ωB97M-V's reaction energy is 48 kJ/mol below CCSD(T)'s 283 (both electronic), so the main value is unsure.", "ωB97M-V": 214.6, "PBE0-D3(BJ)": 237.5, "r²SCAN-D4": 259.9, "ωB97M(2)": 267.3, "CCSD(T)": 262.9}, {"member": "TiCp2I2 (X = I)", "note": "It's within the check. ωB97M-V's reaction energy is 56 kJ/mol below CCSD(T)'s 232 (both electronic), so the main value is unsure.", "ωB97M-V": 141.5, "PBE0-D3(BJ)": 170.1, "r²SCAN-D4": 183.5, "ωB97M(2)": 202.8, "CCSD(T)": 197.4}, {"member": "TiCp2(NH2)2 (X = NH2, amido)", "note": "ωB97M-V's reaction energy is 28 kJ/mol below CCSD(T)'s 250 (both electronic), so the main value is unsure.", "ωB97M-V": 207.8, "PBE0-D3(BJ)": 210.4, "r²SCAN-D4": 226.9, "ωB97M(2)": 236.9, "CCSD(T)": 235.8}, {"member": "TiCp2(NMe2)2 (X = NMe2, dimethylamido)", "ωB97M-V": 156.8, "PBE0-D3(BJ)": 161.3, "r²SCAN-D4": 178.0, "ωB97M(2)": 198.4}, {"member": "TiCp2(NEtMe)2 (X = NEtMe, ethylmethylamido)", "ωB97M-V": 164.2, "PBE0-D3(BJ)": 166.1, "r²SCAN-D4": 182.3, "ωB97M(2)": 205.8}, {"member": "TiCp2(NEt2)2 (X = NEt2, diethylamido)", "ωB97M-V": 146.5, "PBE0-D3(BJ)": 147.9, "r²SCAN-D4": 163.1, "ωB97M(2)": 187.8}, {"member": "TiCp2(OH)2 (X = OH, hydroxo)", "note": "ωB97M-V's reaction energy is 31 kJ/mol below CCSD(T)'s 351 (both electronic), so the main value is unsure.", "ωB97M-V": 307.7, "PBE0-D3(BJ)": 310.3, "r²SCAN-D4": 341.4, "ωB97M(2)": 338.2, "CCSD(T)": 338.9}, {"member": "TiCp2(OMe)2 (X = OMe, methoxo)", "note": "ωB97M-V's reaction energy is 42 kJ/mol below CCSD(T)'s 316 (both electronic), so the main value is unsure.", "ωB97M-V": 258.7, "PBE0-D3(BJ)": 257.2, "r²SCAN-D4": 285.5, "ωB97M(2)": 294.6, "CCSD(T)": 300.6}, {"member": "TiCp2(OEt)2 (X = OEt, ethoxo)", "note": "ωB97M-V's reaction energy is 44 kJ/mol below CCSD(T)'s 320 (both electronic), so the main value is unsure.", "ωB97M-V": 260.7, "PBE0-D3(BJ)": 258.7, "r²SCAN-D4": 286.5, "ωB97M(2)": 297.9, "CCSD(T)": 304.7}, {"member": "TiCp2(OiPr)2 (X = OiPr, isopropoxo)", "ωB97M-V": 263.4, "PBE0-D3(BJ)": 262.3, "r²SCAN-D4": 287.5, "ωB97M(2)": 298.7}, {"member": "TiCp2(OtBu)2 (X = OtBu, tert-butoxo)", "ωB97M-V": 250.2, "PBE0-D3(BJ)": 249.5, "r²SCAN-D4": 273.8, "ωB97M(2)": 283.4}], "agreement": {"margin": 4.0, "all methods": {"on_each_member's_sign": {"agree": 16, "disagree": 0}, "on_each_pair's_order": {"agree": 106, "disagree": 6, "too_close_to_tell": 8}}, "PBE0-D3(BJ) against ωB97M-V": {"on_each_member's_sign": {"agree": 16, "disagree": 0}, "on_each_pair's_order": {"agree": 109, "disagree": 4, "too_close_to_tell": 7}, "mean_difference": 4.08, "mean_absolute_difference_as_percent_of_the_mean_size": 2.4, "mean_absolute_difference_in_changes_between_members_as_percent_of_their_mean_size": 10.3}, "r²SCAN-D4 against ωB97M-V": {"on_each_member's_sign": {"agree": 16, "disagree": 0}, "on_each_pair's_order": {"agree": 107, "disagree": 5, "too_close_to_tell": 8}, "mean_difference": 25.0, "mean_absolute_difference_as_percent_of_the_mean_size": 11.0, "mean_absolute_difference_in_changes_between_members_as_percent_of_their_mean_size": 17.0}, "ωB97M(2) against ωB97M-V": {"on_each_member's_sign": {"agree": 16, "disagree": 0}, "on_each_pair's_order": {"agree": 107, "disagree": 6, "too_close_to_tell": 7}, "mean_difference": 35.6, "mean_absolute_difference_as_percent_of_the_mean_size": 15.7, "mean_absolute_difference_in_changes_between_members_as_percent_of_their_mean_size": 14.2}, "CCSD(T) against ωB97M-V": {"on_each_member's_sign": {"agree": 11, "disagree": 0}, "on_each_pair's_order": {"agree": 50, "disagree": 2, "too_close_to_tell": 3}, "mean_difference": 34.9, "mean_absolute_difference_as_percent_of_the_mean_size": 14.5, "mean_absolute_difference_in_changes_between_members_as_percent_of_their_mean_size": 12.8}}}, {"quantity": "the length of the bond that breaks, in Å", "methods_and_checks": ["Relaxed in PBE0-D3(BJ), in the DFT code. On 33 measured gas-phase bond lengths, PBE0-D3(BJ) is off by a mean of 0.009 Å (0.5%), and passes the marks that were set beforehand."], "members": [{"member": "TiCp2H2 (X = H)", "PBE0-D3(BJ)": 1.702}, {"member": "TiCp2Me2 (X = Me)", "PBE0-D3(BJ)": 2.148}, {"member": "TiCp2Et2 (X = Et)", "PBE0-D3(BJ)": 2.168}, {"member": "TiCp2F2 (X = F)", "PBE0-D3(BJ)": 1.818}, {"member": "TiCp2Cl2 (X = Cl)", "PBE0-D3(BJ)": 2.319}, {"member": "TiCp2Br2 (X = Br)", "PBE0-D3(BJ)": 2.494}, {"member": "TiCp2I2 (X = I)", "PBE0-D3(BJ)": 2.738}, {"member": "TiCp2(NH2)2 (X = NH2, amido)", "PBE0-D3(BJ)": 1.958}, {"member": "TiCp2(NMe2)2 (X = NMe2, dimethylamido)", "PBE0-D3(BJ)": 1.97}, {"member": "TiCp2(NEtMe)2 (X = NEtMe, ethylmethylamido)", "PBE0-D3(BJ)": 1.971}, {"member": "TiCp2(NEt2)2 (X = NEt2, diethylamido)", "PBE0-D3(BJ)": 1.98}, {"member": "TiCp2(OH)2 (X = OH, hydroxo)", "PBE0-D3(BJ)": 1.876}, {"member": "TiCp2(OMe)2 (X = OMe, methoxo)", "PBE0-D3(BJ)": 1.861}, {"member": "TiCp2(OEt)2 (X = OEt, ethoxo)", "PBE0-D3(BJ)": 1.86}, {"member": "TiCp2(OiPr)2 (X = OiPr, isopropoxo)", "PBE0-D3(BJ)": 1.844}, {"member": "TiCp2(OtBu)2 (X = OtBu, tert-butoxo)", "PBE0-D3(BJ)": 1.829}]}]}